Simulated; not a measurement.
{"formula": "Ba2AgAu2", "space_group": "P4/mbm", "property": "orbital make-up of the electronic states", "method": {"name": "r²SCAN, with Löwdin's projections of the states", "program": "our DFT code", "known_error": "In our tests on 61 crystals, our DFT code and VASP agreed within 0.05 eV on a centre and 1 point on a share nine times in ten, but another choice of orbitals often changes a share by 10 to 60% of itself, and typically moves a centre by 0.1 eV, or by 0.3 for an early metal's d and 0.7 for a metal's p."}, "notes": ["Our DFT code projects the states on free atoms' orbitals, made orthogonal by Löwdin's method, and our own script averages over energy, so counts and shares are approximate.", "A shell's centre is the mean energy of the middle 80% of its filled states, over all its element's atoms, and its marks are the means around their 10% and 90% points. Its count includes its share of the bonds, so a formally empty shell has one too.", "Energies are from the Fermi level, and states are counted down to −12 eV, or −17 for Ba 5p. A shell may have gaps between its marks, so its centre is a mean and needn't be a level. Weight in a distant band can pull a mark far out, and the centre too.", "Densities of states are of both spins, and are converged to about 5%, except beside narrow peaks and in dips. Those at the Fermi level are averaged over about 0.1 eV, so beside a steep edge they take in its tail.", "The rest of the states lies in shells that aren't named, such as most elements' outer s, or in no orbital, as between the atoms. Most metals' empty p shells aren't projected on, so their neighbours' counts and shares take in part of that weight.", "The empty d shell of Ba is projected on for the shares, and not for the counts.", "The d shell of Ba is wide enough to take in part of the neighbours' states, so its weight at the Fermi level can be too high.", "These states are calculated without spin–orbit coupling, which would split Au 5d and Ba 5p."], "structure": {"cell": {"a": 8.4, "c": 4.406}, "sites": [["Ba", "4g", 0.1774, 0.6774, 0], ["Ag", "2b", 0, 0, 0.5], ["Au", "4h", 0.3774, 0.8774, 0.5]], "relaxed_in": "r²SCAN", "starting_structure": "a calculated one from the Alexandria database"}, "values": {"filled_shells": {"Ba 5p": {"electrons_per_atom": 6.0, "centre_eV": -14.24, "lower_mark_eV": -14.5, "upper_mark_eV": -14.1}, "Ag 4d": {"electrons_per_atom": 9.9, "centre_eV": -4.5, "lower_mark_eV": -5.0, "upper_mark_eV": -4.0}, "Au 5d": {"electrons_per_atom": 9.8, "centre_eV": -4.72, "lower_mark_eV": -5.4, "upper_mark_eV": -4.0}}, "states_at_the_fermi_level_per_eV_per_atom": 0.51, "mean_states_per_eV_per_atom_in_ranges_from_the_fermi_level": {"−1.5 to 0 eV": 0.27, "−0.3 to 0 eV": 0.37, "0 to 0.3 eV": 0.62, "0 to 1.5 eV": 0.84}, "shares_at_the_fermi_level_percent": {"Ba 5d": 58, "Au 5d": 2, "Ag 4d": 1, "the rest": 39}, "states_at_the_fermi_level_per_eV_per_atom_of_its_element": {"Ba 5d": 0.74, "Ag 4d": 0.019, "Au 5d": 0.031}}, "ground_state": {"method": "r²SCAN", "program": "our DFT code", "energy_above_hull_meV_per_atom": 57, "magnetic_order": "none"}, "notes_on_the_results": {"notes": ["Within 1.5 eV of the Fermi level the density of states, per eV and atom and averaged over about 0.1 eV, is highest (1.03) at +1.05 eV. Within 1.5 eV of the Fermi level it is lowest (0.16) at −0.55 eV.", "The remaining notes are on the crystal's structure and ground state.", "Another structure of this formula, one from Alexandria in space group C2/m, lies 43 meV per atom below the crystal."]}, "run_times": {"this_property": ["Our DFT code, r²SCAN single point with density of states, 2 runs (10 atoms, 200 k-points, 960-point k-mesh for the density of states): 13 to 38 s each on 16 vCPUs.", "Of these, the runs added for the analysis of the shells (methods run: r²SCAN) used 3.5 vCPU-minutes.", "Of these, the runs added for the analysis of the Fermi level (methods run: r²SCAN) used 10 vCPU-minutes.", "A calculation may also rest on runs that weren't added for it."]}}